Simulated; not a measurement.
{"compound": "Ti(C15H21N3Si)(NMe2)2", "formula": "C19H33N5SiTi", "g_per_mol": 407.5, "ligands_with_charges_guessed_from_their_bond_lengths": {"C15H21N3Si": "Cc1c(C)c(C)[c-]([Si](C)(C)[N-]c2ncccn2)c1C, bound by 5 C and 1 N", "NMe2": "C[N-]C, bound by 1 N"}, "crystal": "The start is a measured structure (at 150 K, Bertolasi et al., 2007, doi:10.1039/b709923a; COD 7006197). As it's used here, it's in P2_1/c and is made of molecules, with 8 C19H33N5SiTi in a primitive cell.", "method": "Plane-wave PAW DFT in VASP 6.6.1, at 520 eV, without spin–orbit coupling. rev-vdW-DF2 relaxed the crystal, with its cell and in its starting symmetry unless a mode at Γ proved clearly unstable, and the free molecule. r²SCAN-D4, r²SCAN+rVV10 and, in all but the dearest crystals, PBE0-D4 are single points on those structures. The compound is taken to stay this crystal and to evaporate whole: melting, other crystal forms, the loss of a ligand and decomposition weren't calculated, so a value doesn't show that it can be sublimed. Each molecule is in a cube that keeps it over 9 Å from its images, with a dipole correction. The crystal's k-mesh is 2×2×1 for its energies, in a primitive cell of 8.6×12.8×38.2 Å, and repeats over at least 10.5 Å for its relaxation. PBE0's exact exchange is cut off at 7 Å in both phases. No larger or smaller molecule was tried in the vapour. Its vibrations weren't calculated, so it has no vapour pressure, and the crystal's stability is untested.", "known_errors": ["In a check against measurements, rev-vdW-DF2 met our marks for enthalpies and temperatures, but missed our mark for changes between like compounds. They're mostly halides, carbonyls, cyclopentadienyls and β-diketonates, with no amide or alkoxide. Some vibrations, single points and gases' shapes were redone after its first scores.", "On 69 measured crystals the enthalpy's mean error was 13% in rev-vdW-DF2, 13% in r²SCAN-D4, 19% in r²SCAN+rVV10 and 11% in PBE0-D4, with biases of +8%, +3%, +17% and +3%. Part of that is the measurements', as two of one compound differ by 13% on average, in the 39 that have several. In rev-vdW-DF2 the change between 92 like pairs was off by 14 kJ/mol (81% of its mean size), with the right sign in 40 of the 53 changes of 10 kJ/mol or more.", "On 29, the kelvins at which a measured pressure is reached were off by 8%, 12%, 8% and 12%, in that order of methods, and the pressures by a mean 1.0, 1.6, 1.0 and 1.7 powers of ten. For the 16 metal-organics, hypothetical packings included, log10 of the calculated pressure over the measured one averaged +1.2, +1.9, +0.1 and +2.4, and 9 M(acac)3's entropies of sublimation were 12 to 20% too high, which r²SCAN+rVV10's high enthalpies offset.", "Hypothetical packings were off by 24% in 25 enthalpies and 15% in 6 temperatures, in rev-vdW-DF2. The worst temperature, ZrBr4's, was off by -44%.", "A second DFT program, our DFT code, repeated 44 early crystals' static energies on the same structures. It differed by a mean 1.5% in r²SCAN+rVV10, but was always lower in rev-vdW-DF2: by 4 to 7% for compounds with carbon, and by up to 18% for halides.", "In small crystals, 680 eV (six tested) or finer grids (five) moved the static energies by 0.6% at most. Another 3 Å on the least vacuum and the mesh's least repeat (eleven) moved them by up to 0.3%, or 2% in SbI3. A larger cell for the vibrations moved six crystals' entropies by up to 1.6%, and their lowest optical modes by up to 7%, but in 39 whose first cell had forces of over 0.04 eV/Å it moved the entropy by up to 6%, and in 17 of those a low mode by 10 to 58%. ", "For a random 30 early molecules of over 35 atoms, a longer search of the gas's shapes, from another seed, gained at most 0.6 kJ/mol (0.3% of the static energy). "], "spin": {"net_unpaired_electrons": "0", "about": "No other spin of the crystal's own molecule was calculated."}, "sublimation": [{"change": "Ti(C15H21N3Si)(NMe2)2, crystal → Ti(C15H21N3Si)(NMe2)2, gas", "static_energy_kJ_per_mol": {"rev-vdW-DF2": 136.6, "r²SCAN-D4": 123.0, "r²SCAN+rVV10": 143.2, "PBE0-D4": 115.5, "range": "27.7 kJ/mol, 21% of their mean size"}, "enthalpy_at_298_K_kJ_per_mol_guessed_as_2RT_less": {"rev-vdW-DF2": 131.7, "r²SCAN-D4": 118.0, "r²SCAN+rVV10": 138.2, "PBE0-D4": 110.6, "range": "27.6 kJ/mol, 22% of their mean size"}}], "parts_of_the_first_static_energy_kJ_per_mol": {"parting_the_rigid_molecules_in_rev-vdW-DF2": 146.8, "their_relaxing_in_the_gas_in_rev-vdW-DF2": -10.1, "the_D4_term_of_r²SCAN-D4": 87.3, "the_D4_term_of_PBE0-D4": 137.6}, "in_rev-vdW-DF2": {"mean_bonds_Å": {"measured": {"Ti–N": 1.956, "Ti–C": 2.404}, "relaxed_crystal": {"Ti–N": 1.968, "Ti–C": 2.41}, "gas": {"Ti–N": 1.962, "Ti–C": 2.403}}, "crystal": {"density_g_per_cm3": 1.292, "short_contacts_between_molecules_Å": {"C···H": 2.67, "N···H": 2.63, "H···H": 2.17}, "space_group": "P2_1/c", "hall_symbol": "-P 2ybc", "cell_Å_and_degrees": [8.57, 12.814, 38.693, 90.0, 99.487, 90.0], "fractional_sites": "Ti 0.5161 0.7626 0.1963; Ti 0.0126 0.7612 0.4509; Si 0.8247 0.7862 0.2458; Si 0.3297 0.7494 0.4980; N 0.6630 0.7755 0.3081; N 0.3988 0.7674 0.2752; N 0.3328 0.8526 0.1885; N 0.4332 0.6233 0.1979; N 0.6211 0.7773 0.2472; N 0.1829 0.7267 0.5630; N 0.9142 0.7257 0.5324; N 0.9234 0.8983 0.4457; N 0.8282 0.6729 0.4454; N 0.1278 0.7404 0.5019; C 0.6019 0.7759 0.3377; C 0.3431 0.7679 0.3054; C 0.4394 0.7734 0.3382; C 0.5588 0.7734 0.2773; C 0.3168 0.9623 0.1792; C 0.1813 0.8139 0.1959; C 0.4946 0.5420 0.2226; C 0.3181 0.5816 0.1694; C 0.5343 0.9219 0.1186; C 0.5633 0.6777 0.1129; C 0.7327 0.9957 0.1916; C 0.8011 0.5965 0.1778; C 0.9257 0.9037 0.2684; C 0.9397 0.6688 0.2647; C 0.6181 0.8531 0.1470; C 0.6346 0.7423 0.1438; C 0.7107 0.8849 0.1791; C 0.7415 0.7064 0.1735; C 0.7856 0.7935 0.1965; C 0.1279 0.7196 0.5932; C 0.8648 0.7201 0.5632; C 0.9668 0.7176 0.5953; C 0.0737 0.7310 0.5328; C 0.9219 0.9949 0.4263; C 0.8270 0.9081 0.4734; C 0.8360 0.5632 0.4548; C 0.6678 0.7016 0.4301; C 0.0487 0.8477 0.3644; C 0.0056 0.6103 0.3758; C 0.2991 0.9380 0.4293; C 0.2256 0.5422 0.4467; C 0.4273 0.8735 0.5156; C 0.4616 0.6412 0.5181; C 0.1230 0.7906 0.3968; C 0.1039 0.6808 0.4015; C 0.2354 0.8286 0.4255; C 0.2028 0.6515 0.4331; C 0.2825 0.7434 0.4489; H 0.6869 0.7781 0.3622; H 0.2141 0.7633 0.3033; H 0.3910 0.7738 0.3626; H 0.2357 0.9739 0.1540; H 0.4309 0.9982 0.1772; H 0.2653 0.0062 0.1994; H 0.1434 0.8597 0.2173; H 0.1892 0.7319 0.2042; H 0.0870 0.8224 0.1727; H 0.3967 0.5015 0.2326; H 0.5742 0.5751 0.2451; H 0.5602 0.4814 0.2104; H 0.3676 0.5162 0.1557; H 0.2762 0.6421 0.1498; H 0.2133 0.5502 0.1795; H 0.5187 0.0020 0.1275; H 0.4168 0.8917 0.1071; H 0.6039 0.9270 0.0970; H 0.4597 0.7158 0.0973; H 0.5259 0.6002 0.1209; H 0.6500 0.6636 0.0952; H 0.6857 0.0509 0.1707; H 0.8593 0.0133 0.1995; H 0.6739 0.0137 0.2142; H 0.7137 0.5402 0.1646; H 0.8324 0.5728 0.2053; H 0.9096 0.5885 0.1660; H 0.8722 0.9785 0.2590; H 0.0513 0.9052 0.2652; H 0.9202 0.8972 0.2965; H 0.9613 0.6762 0.2935; H 0.0548 0.6639 0.2555; H 0.8760 0.5949 0.2584; H 0.2169 0.7149 0.6171; H 0.7363 0.7162 0.5622; H 0.9232 0.7126 0.6202; H 0.7992 0.0154 0.4139; H 0.9949 0.9902 0.4057; H 0.9654 0.0609 0.4439; H 0.8703 0.9729 0.4916; H 0.8285 0.8359 0.4891; H 0.7022 0.9253 0.4621; H 0.7482 0.5458 0.4721; H 0.9531 0.5417 0.4692; H 0.8079 0.5111 0.4316; H 0.6237 0.6538 0.4066; H 0.6605 0.7844 0.4224; H 0.5846 0.6885 0.4488; H 0.0529 0.7994 0.3411; H 0.1105 0.9213 0.3610; H 0.9229 0.8666 0.3641; H 0.0727 0.5841 0.3553; H 0.8983 0.6498 0.3623; H 0.9685 0.5398 0.3885; H 0.2787 0.9791 0.4040; H 0.4277 0.9370 0.4387; H 0.2453 0.9859 0.4479; H 0.1980 0.5326 0.4734; H 0.3500 0.5185 0.4479; H 0.1514 0.4868 0.4296; H 0.3751 0.9435 0.5021; H 0.4182 0.8806 0.5436; H 0.5540 0.8712 0.5134; H 0.4751 0.6478 0.5468; H 0.4177 0.5626 0.5107; H 0.5793 0.6501 0.5103"}, "gas": {"Ti(C15H21N3Si)(NMe2)2": {"search": "The learned potential OrbMol-v2 relaxed 32 shaken starts, with any groups turned, and no other isomer tried. DFT relaxed the shape that it has in the crystal's start, and the potential's lowest. They ended within 0.3 kJ/mol.", "ligand_atoms_at_bonding_distance": "Ti has 5 C and 3 N", "dipole_D": 1.68, "structure_Å": "Ti 0.024 -0.729 -0.498; Si 1.098 1.728 0.861; N -1.554 2.741 1.545; N -2.791 0.818 0.784; N -0.464 -0.427 -2.326; N -1.241 -2.083 0.018; N -0.454 0.932 0.596; C -2.696 3.293 1.951; C -3.911 1.408 1.202; C -3.934 2.663 1.811; C -1.629 1.500 0.975; C 0.072 -0.426 -3.666; C -1.844 0.061 -2.320; C -1.932 -2.998 -0.869; C -1.551 -2.356 1.408; C 2.581 -2.389 -2.428; C 1.815 -3.588 0.314; C 2.740 0.837 -2.150; C 1.569 -1.212 2.451; C 1.343 3.226 -0.242; C 1.488 2.219 2.634; C 2.236 -1.553 -1.231; C 1.913 -2.118 0.045; C 2.335 -0.137 -1.080; C 1.810 -1.055 0.977; C 2.032 0.196 0.282; H -2.618 4.287 2.407; H -4.840 0.848 1.040; H -4.860 3.126 2.149; H -0.527 -1.086 -4.328; H 1.108 -0.774 -3.686; H 0.037 0.588 -4.117; H -1.896 1.108 -2.682; H -2.284 0.035 -1.307; H -2.483 -0.560 -2.981; H -1.659 -4.054 -0.657; H -1.683 -2.784 -1.918; H -3.032 -2.918 -0.744; H -1.100 -1.602 2.068; H -1.204 -3.362 1.726; H -2.647 -2.315 1.570; H 2.957 -1.783 -3.263; H 1.720 -2.971 -2.799; H 3.370 -3.116 -2.170; H 1.297 -4.112 -0.504; H 1.270 -3.800 1.243; H 2.819 -4.040 0.407; H 3.421 1.595 -1.737; H 1.886 1.370 -2.596; H 3.270 0.328 -2.969; H 1.308 -2.247 2.711; H 0.763 -0.561 2.822; H 2.481 -0.947 3.013; H 1.021 3.038 -1.277; H 2.398 3.546 -0.262; H 0.739 4.056 0.157; H 1.160 3.254 2.813; H 2.575 2.159 2.812; H 0.988 1.579 3.374"}}}, "run_times": ["r²SCAN single point on a molecule, to choose its spin, in VASP (59 atoms): 88 s on 16 vCPUs (AMD EPYC).", "rev-vdW-DF2 relaxation of a crystal and its cell in VASP, 2 runs (472 atoms): 10,851 to 11,172 s each on 32 vCPUs (AMD EPYC, Intel Xeon).", "single points on a crystal, up to r²SCAN+rVV10, in VASP (472 atoms): 3,514 s on 32 vCPUs (Intel Xeon).", "single points on a crystal, up to PBE0, in VASP (472 atoms): 24,500 s on 32 vCPUs (AMD EPYC).", "rev-vdW-DF2 single point on a molecule in its crystal's shape, in VASP, 2 runs (59 atoms): 125 to 186 s each on 16 vCPUs (AMD EPYC, Intel Xeon).", "a search of a molecule's shapes, with the learned potential OrbMol-v2 (59 atoms): 358 s on 8 vCPUs (AMD EPYC).", "rev-vdW-DF2 relaxation of a molecule in VASP, 2 runs (59 atoms): 1,318 to 3,054 s each on 16 vCPUs (AMD EPYC).", "single points on a molecule, up to r²SCAN+rVV10, in VASP (59 atoms): 883 s on 16 vCPUs (AMD EPYC).", "single points on a molecule, up to PBE0, in VASP (59 atoms): 378 s on 16 vCPUs (AMD EPYC)."]}